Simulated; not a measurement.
{"formula": "Y5Hf3N8", "space_group": "R-3m", "property": "orbital make-up of the electronic states", "method": {"name": "r²SCAN, with Löwdin's projections of the states", "program": "our DFT code", "known_error": "In our tests on 61 crystals, our DFT code and VASP agreed within 0.05 eV on a centre and 1 point on a share nine times in ten, but another choice of orbitals often changes a share by 10 to 60% of itself, and typically moves a centre by 0.1 eV, or by 0.3 for an early metal's d and 0.7 for a metal's p."}, "notes": ["Our DFT code projects the states on free atoms' orbitals, made orthogonal by Löwdin's method, and our own script averages over energy, so counts and shares are approximate.", "A shell's centre is the mean energy of the middle 80% of its filled states, over all its element's atoms, and its marks are the means around their 10% and 90% points. Its count includes its share of the bonds, so a formally empty shell has one too.", "What a shell has below the lowest energy that is counted, as in the 2s bands of N, O and F, is left out, so its count can be short.", "Energies are from the Fermi level, and states are counted down to −12 eV. A shell may have gaps between its marks, so its centre is a mean and needn't be a level. Weight in a distant band can pull a mark far out, and the centre too.", "Densities of states are of both spins, and are converged to about 5%, except beside narrow peaks and in dips. Those at the Fermi level are averaged over about 0.1 eV, so beside a steep edge they take in its tail.", "The rest of the states lies in shells that aren't named, such as most elements' outer s, or in no orbital, as between the atoms. Most metals' empty p shells aren't projected on, so their neighbours' counts and shares take in part of that weight.", "The d shell of Y is wide enough to take in part of the neighbours' states, so its weight in the filled states and at the Fermi level can be too high.", "These states are calculated without spin–orbit coupling, which would split Hf 5d."], "values": {"filled_shells": {"Y 4d": {"electrons_per_atom": 1.6, "centre_eV": -3.95, "lower_mark_eV": -5.9, "upper_mark_eV": -0.8}, "Hf 5d": {"electrons_per_atom": 2.1, "centre_eV": -4.4, "lower_mark_eV": -6.0, "upper_mark_eV": -1.2}, "N 2p": {"electrons_per_atom": 4.2, "centre_eV": -4.35, "lower_mark_eV": -5.9, "upper_mark_eV": -3.1}}, "states_at_the_fermi_level_per_eV_per_atom": 0.2, "mean_states_per_eV_per_atom_in_ranges_from_the_fermi_level": {"−1.5 to 0 eV": 0.12, "−0.3 to 0 eV": 0.18, "0 to 0.3 eV": 0.2, "0 to 1.5 eV": 0.27}, "shares_at_the_fermi_level_percent": {"Y 4d": 47, "Hf 5d": 32, "N 2p": 17, "the rest": 3}, "states_at_the_fermi_level_per_eV_per_atom_of_its_element": {"Y 4d": 0.31, "Hf 5d": 0.35, "N 2p": 0.07}}, "structure": {"cell": {"a": 6.677, "c": 16.497}, "sites": [["Y", "3a", 0, 0, 0], ["Y", "3b", 0, 0, 0.5], ["Y", "9d", 0.5, 0, 0.5], ["Hf", "9e", 0.5, 0, 0], ["N", "6c", 0, 0, 0.2578], ["N", "18h", 0.1606, 0.8394, 0.5895]], "relaxed_in": "r²SCAN", "starting_structure": "a calculated one from the Alexandria database"}, "ground_state": {"method": "r²SCAN", "program": "our DFT code", "energy_above_hull_meV_per_atom": 7, "magnetic_order": "none"}, "notes_on_the_results": {"notes": ["Within 1.5 eV of the Fermi level the density of states, per eV and atom and averaged over about 0.1 eV, is highest (0.37) at the upper end of that range. Within 1.5 eV of the Fermi level it is lowest (0.049) at the lower end of that range."]}, "run_times": {"this_property": ["Our DFT code, r²SCAN single point with density of states (16 atoms, 7×7×7 k-mesh, 12×12×12 k-mesh for the density of states): 17 s on 16 vCPUs (AMD EPYC)."]}}